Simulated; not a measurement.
{"formula": "Ti2VRu", "space_group": "P4/mmm", "property": "orbital make-up of the electronic states", "method": {"name": "r²SCAN, with Löwdin's projections of the states", "program": "our DFT code", "known_error": "In our tests on 61 crystals, our DFT code and VASP agreed within 0.05 eV on a centre and 1 point on a share nine times in ten, but another choice of orbitals often changes a share by 10 to 60% of itself, and typically moves a centre by 0.1 eV, or by 0.3 for an early metal's d and 0.7 for a metal's p."}, "notes": ["Our DFT code projects the states on free atoms' orbitals, made orthogonal by Löwdin's method, and our own script averages over energy, so counts and shares are approximate.", "A shell's centre is the mean energy of the middle 80% of its filled states, over all its element's atoms, and its marks are the means around their 10% and 90% points. Its count includes its share of the bonds, so a formally empty shell has one too.", "Energies are from the Fermi level, and states are counted down to −12 eV, or −17 for Ti 3d and V 3d. A shell may have gaps between its marks, so its centre is a mean and needn't be a level. Weight in a distant band can pull a mark far out, and the centre too.", "Densities of states are of both spins, and are converged to about 5%, except beside narrow peaks and in dips. Those at the Fermi level are averaged over about 0.1 eV, so beside a steep edge they take in its tail.", "The rest of the states lies in shells that aren't named, such as most elements' outer s, or in no orbital, as between the atoms. Most metals' empty p shells aren't projected on, so their neighbours' counts and shares take in part of that weight.", "The remaining notes are on the crystal's structure and ground state.", "r²SCAN can give a metal moments that are too large, or that the real one lacks, and can choose the wrong order."], "structure": {"cell": {"a": 3.108, "c": 6.288}, "sites": [["Ti", "2g", 0, 0, 0.2598], ["V", "1c", 0.5, 0.5, 0], ["Ru", "1d", 0.5, 0.5, 0.5]], "relaxed_in": "r²SCAN", "starting_structure": "a calculated one from the Alexandria database"}, "values": {"filled_shells": {"Ti 3d": {"electrons_per_atom": 2.9, "centre_eV": -2.08, "lower_mark_eV": -3.9, "upper_mark_eV": -0.7}, "V 3d": {"electrons_per_atom": 3.9, "centre_eV": -1.71, "lower_mark_eV": -3.1, "upper_mark_eV": -0.9}, "Ru 4d": {"electrons_per_atom": 7.4, "centre_eV": -2.92, "lower_mark_eV": -4.2, "upper_mark_eV": -1.5}}, "states_at_the_fermi_level_per_eV_per_atom": 0.7, "mean_states_per_eV_per_atom_in_ranges_from_the_fermi_level": {"−1.5 to 0 eV": 0.91, "−0.3 to 0 eV": 0.39, "0 to 0.3 eV": 1.09, "0 to 1.5 eV": 1.07}, "shares_at_the_fermi_level_percent": {"Ti 3d": 57, "V 3d": 23, "Ru 4d": 8, "the rest": 12}, "states_at_the_fermi_level_per_eV_per_atom_of_its_element": {"Ti 3d": 0.81, "V 3d": 0.65, "Ru 4d": 0.21}}, "ground_state": {"method": "r²SCAN", "program": "our DFT code", "energy_above_hull_meV_per_atom": 0, "magnetic_order": "antiferromagnetic"}, "notes_on_the_results": {"notes": ["Within 1.5 eV of the Fermi level the density of states, per eV and atom and averaged over about 0.1 eV, is highest (2.06) at the upper end of that range. Within 1.5 eV of the Fermi level it is lowest (0.36) at −0.20 eV."]}, "run_times": {"this_property": ["Our DFT code, r²SCAN single point with density of states (8 atoms, 9×9×9 k-mesh, 16×16×16 k-mesh for the density of states, spin-polarised): 23 s on 16 vCPUs (AMD EPYC)."]}}